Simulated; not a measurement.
{"material": "Ti₃Pd₅ on Si(111)", "family": "metallic compounds on silicon and germanium", "design": {"semiconductor": "Si", "face": "(111)", "contact": "Ti3Pd5"}, "name": "Ti₃Pd₅ on Si(111)", "semiconductor": "Si", "semiconductor_face": "(111)", "contact": "Ti3Pd5", "contact_structure": "relaxed from COD 1522190", "contact_space_group": "P4/mmm", "spin": "none, so any magnetic order is left out", "terminating_element": null, "segregated_element": null, "method": "Periodic cells of alternating semiconductor and contact, each with two interfaces and its own orientation of the contact, which takes the strain. The learned potential PET-MAD chose each cell's endings and arrangement. Our DFT code then relaxed all but the semiconductor's middle in r²SCAN (PAW, 480 eV). A barrier joins r²SCAN's Fermi level to the bulk's HSE06 band edges through the electrostatic potential in that middle, with spin–orbit coupling in the valence edge. It and the interface energy are means of the cell's two interfaces. The interface energy is against the bulk semiconductor and the strained contact, whose strain energy is the learned potential's, at the chemical potentials given, which are in the middle of any range that is left free, and against the pure element for any added atoms. That with no reservoir has each cell at the potentials that favour it least, of those that the two crystals allow. A relaxation has settled once its forces are under 0.12 eV/Å and the next step promises under 0.03 eV, or once they are under 0.35 eV/Å and two steps have gained under 0.03 eV.", "check_against_measurements": {"summary": "This method failed its comparison with measurements on such contacts. Against published barriers of 12 compound contacts on Si and Ge, half of them sputtered nitrides and most with one reading, it was 0.30 eV off (root mean square). The difference between two contacts was 0.36 eV off, which is worse than the 0.26 eV of predicting none, and had the right sign in only 7 of 18 pairs that differ by 0.2 eV or more. Three of the nitrides, including the worst miss, had an amorphous layer at the interface, which the calculation lacks, but it fails without them too. SiGe and interface energies are unchecked. So these values are this method's, and aren't known to be a real contact's.", "properties": {}}, "notes": ["every interface is clean and at 0 K; the search lets the outer 3 to 4 Å of each crystal mix, which for a reactive metal can take up most or all of the contact, as that may be only 11 Å thick", "the search is short and can miss the lowest arrangement, and the barriers have no image lowering or band bending", "the k-mesh is shifted to leave out the zone's centre, so states at a band's very edge aren't sampled; a negative barrier means that the Fermi level lies in the band, and its size is rough", "VASP supplied the band edges' small steps from the k-mesh to the true extrema, and the spin–orbit shift"], "caution": "Some of these results are doubtful; see the notes after them.", "electron_barrier_eV": 0.53, "hole_barrier_eV": 0.59, "hse06_band_gap_eV": 1.12, "interface_energy_J_per_m2": -0.16, "interface_energy_with_no_reservoir_J_per_m2": 0.59, "values_are": "means over the cells", "cells_without_a_result": 0, "barrier_standard_error_eV": 0.08, "barrier_standard_error_is": "from the 0.14 eV by which such a contact's cells usually scatter", "chemical_potentials_against_the_elements_eV": {"Si": 0.0, "Ti": -0.86, "Pd": -0.51}, "cells": [{"contact_face": "(001)", "contact_strains_percent": [1.7, -2.1], "area_angstrom2": 64.1, "formula": "Pd62Si71Ti30", "electron_barrier_eV": 0.47, "hole_barrier_eV": 0.65, "interface_energy_J_per_m2": -0.16, "rough_electron_barriers_at_the_semiconductors_upper_and_lower_faces_from_the_field_in_its_middle_eV": [0.37, 0.57], "depth_of_the_deepest_atom_whose_bonding_differs_from_the_bulks_angstrom": 3.9, "k_mesh": [4, 4, 1], "largest_force_eV_per_angstrom": 0.052, "relaxation_settled": true, "thickest_mixed_layer_angstrom": 1.9, "contact_atoms": 92, "contact_atoms_over_3.6_angstrom_from_the_semiconductors": 66, "structure_from_the_learned_potential": {"lattice_angstrom": [[0.0, 6.662, 0.0], [-9.616, -3.331, 0.0], [3.388, 3.216, 43.487]], "species": ["Pd", "Pd", "Pd", "Pd", "Pd", "Pd", "Ti", "Ti", "Ti", "Ti", "Ti", "Ti", "Pd", "Pd", "Pd", "Pd", "Pd", "Pd", "Si", "Si", "Si", "Si", "Si", "Pd", "Si", "Si", "Si", "Si", "Si", "Si", "Si", "Si", "Si", "Si", "Si", "Si", "Si", "Si", "Si", "Si", "Si", "Si", "Si", "Si", "Si", "Si", "Si", "Si", "Si", "Si", "Si", "Si", "Si", "Si", "Si", "Si", "Si", "Si", "Si", "Si", "Si", "Si", "Si", "Si", "Si", "Si", "Si", "Si", "Si", "Si", "Si", "Si", "Si", "Si", "Si", "Si", "Si", "Si", "Si", "Si", "Si", "Si", "Si", "Si", "Pd", "Si", "Si", "Si", "Si", "Si", "Si", "Pd", "Pd", "Pd", "Pd", "Pd", "Pd", "Pd", "Pd", "Pd", "Pd", "Pd", "Pd", "Ti", "Ti", "Ti", "Ti", "Ti", "Ti", "Pd", "Pd", "Pd", "Pd", "Pd", "Pd", "Pd", "Pd", "Pd", "Pd", "Pd", "Pd", "Ti", "Ti", "Ti", "Ti", "Ti", "Ti", "Pd", "Pd", "Pd", "Pd", "Pd", "Pd", "Ti", "Ti", "Ti", "Ti", "Ti", "Ti", "Pd", "Pd", "Pd", "Pd", "Pd", "Pd", "Pd", "Pd", "Pd", "Pd", "Pd", "Pd", "Ti", "Ti", "Ti", "Ti", "Ti", "Ti", "Pd", "Pd", "Pd", "Pd", "Pd", "Pd"], "cartesian_positions_angstrom": [[-6.911, -1.634, -14.543], [-0.574, 1.623, -14.525], [-6.816, 1.677, -14.511], [-0.655, 5.086, -14.485], [-3.727, 1.521, -14.407], [-3.692, 5.173, -14.406], [-8.506, 0.071, -13.391], [-8.553, 3.33, -13.383], [-2.116, 3.289, -13.37], [-5.287, 3.396, -13.339], [-5.399, -0.015, -13.012], [-2.103, 0.035, -12.922], [-0.267, 1.951, -11.753], [-7.107, -1.88, -11.753], [-7.081, 1.987, -11.683], [-3.918, 1.956, -11.638], [-0.443, 4.717, -11.651], [-3.501, 4.656, -11.626], [-9.031, 3.322, -10.652], [-8.071, 0.043, -10.657], [-4.362, -0.098, -10.567], [-5.435, 3.535, -10.552], [-2.001, 3.038, -10.514], [-1.939, 0.35, -10.146], [-9.557, 3.328, -8.312], [-7.724, 0.028, -8.297], [-3.879, -0.007, -8.261], [-5.738, 3.379, -8.226], [-1.922, 3.356, -8.199], [-1.904, 1.121, -7.503], [-5.791, 1.143, -7.48], [-7.678, -2.178, -7.467], [-9.607, 1.134, -7.456], [-3.835, 4.46, -7.424], [-7.693, -2.221, -5.104], [-3.846, 4.442, -5.104], [-5.77, 1.11, -5.104], [0.0, 4.442, -5.104], [-1.923, 1.11, -5.104], [-5.77, -1.11, -4.318], [-1.923, 5.552, -4.318], [-3.846, 2.221, -4.318], [-7.693, 2.221, -4.318], [0.0, 2.221, -4.318], [-5.77, -1.11, -1.963], [-1.923, 5.552, -1.963], [-3.846, 2.221, -1.963], [-7.693, 2.221, -1.963], [0.0, 2.221, -1.963], [-3.846, 0.0, -1.178], [0.0, 6.662, -1.178], [-1.923, 3.331, -1.178], [-5.77, 3.331, -1.178], [-7.693, 0.0, -1.178], [-3.846, 0.0, 1.178], [0.0, 6.662, 1.178], [-1.923, 3.331, 1.178], [-5.77, 3.331, 1.178], [-7.693, 0.0, 1.178], [-1.923, 1.11, 1.963], [-7.693, -2.221, 1.963], [0.0, 4.442, 1.963], [-3.846, 4.442, 1.963], [-5.77, 1.11, 1.963], [-1.923, 1.11, 4.318], [-7.693, -2.221, 4.318], [0.0, 4.442, 4.318], [-3.846, 4.442, 4.318], [-5.77, 1.11, 4.318], [0.0, 2.221, 5.104], [-5.77, -1.11, 5.104], [-7.693, 2.221, 5.104], [-1.923, 5.552, 5.104], [-3.846, 2.221, 5.104], [-3.858, 2.228, 7.432], [-0.033, 2.24, 7.446], [-5.869, -1.176, 7.444], [-7.605, 2.176, 7.457], [-1.946, 5.656, 7.52], [-1.956, 3.439, 8.234], [-7.757, -0.025, 8.259], [-5.707, 3.311, 8.31], [-9.437, 3.352, 8.328], [-4.136, 0.042, 8.402], [-2.006, 0.997, 9.046], [-8.08, -0.17, 10.595], [-2.063, 3.419, 10.602], [-5.06, 3.138, 10.61], [-8.579, 3.287, 10.614], [-5.238, 0.027, 10.625], [-1.746, -0.352, 10.924], [-6.684, -1.914, 11.456], [-0.422, 1.755, 11.436], [-6.846, 1.732, 11.478], [-3.408, 1.515, 11.459], [-0.16, 4.672, 11.527], [-3.695, 4.978, 11.519], [-5.206, 0.022, 13.144], [-8.499, 3.341, 13.157], [-8.213, -0.203, 13.186], [-5.067, 3.138, 13.182], [-2.028, 3.336, 13.201], [-1.873, -0.149, 13.245], [-6.696, -1.822, 14.54], [-6.797, 1.623, 14.541], [-3.507, 1.526, 14.575], [-0.374, 1.638, 14.575], [-3.59, 4.955, 14.578], [-0.291, 4.847, 14.59], [-5.249, -0.017, 15.886], [-8.249, -0.172, 15.903], [-2.042, 3.319, 15.92], [-5.061, 3.162, 15.905], [-8.431, 3.319, 15.891], [-1.837, -0.172, 15.944], [-6.825, 1.673, 17.472], [-0.248, 4.8, 17.476], [-3.633, 5.01, 17.478], [-6.669, -1.856, 17.474], [-0.408, 1.679, 17.475], [-3.477, 1.471, 17.477], [-5.231, -0.039, 18.714], [-8.268, -0.148, 18.717], [-2.022, 3.293, 18.71], [-5.067, 3.184, 18.713], [-8.431, 3.292, 18.706], [-1.86, -0.146, 18.718], [-6.859, 1.766, 20.277], [-0.236, 4.706, 20.278], [-3.656, 5.094, 20.28], [-6.646, -1.958, 20.279], [-0.45, 1.764, 20.277], [-3.443, 1.377, 20.281], [-5.232, -0.051, 21.846], [-8.274, -0.14, 21.842], [-2.02, 3.28, 21.843], [-5.064, 3.19, 21.844], [-8.431, 3.282, 21.84], [-1.87, -0.141, 21.843], [-6.8, 1.675, 23.08], [-0.288, 4.819, 23.08], [-3.608, 4.998, 23.085], [-6.686, -1.863, 23.084], [-0.4, 1.655, 23.079], [-3.494, 1.474, 23.084], [-5.237, -0.044, 24.662], [-8.265, -0.139, 24.62], [-2.028, 3.282, 24.64], [-5.055, 3.187, 24.673], [-8.426, 3.28, 24.664], [-1.88, -0.138, 24.669], [-6.765, 1.597, 26.027], [-0.33, 4.865, 25.99], [-3.543, 4.926, 26.029], [-6.754, -1.788, 26.013], [-0.351, 1.605, 25.988], [-3.534, 1.537, 26.039], [-5.142, -0.142, 27.388], [-8.366, -0.084, 27.318], [-1.943, 3.218, 27.351], [-5.19, 3.278, 27.407], [-8.447, 3.233, 27.412], [-1.81, -0.085, 27.416]]}, "structure_relaxed_in_r2scan": {"lattice_angstrom": [[0.0, 6.662, 0.0], [-9.616, -3.331, 0.0], [3.4, 3.254, 43.432]], "species": ["Pd", "Pd", "Pd", "Pd", "Pd", "Pd", "Ti", "Ti", "Ti", "Ti", "Ti", "Ti", "Pd", "Pd", "Pd", "Pd", "Pd", "Pd", "Si", "Si", "Si", "Si", "Si", "Pd", "Si", "Si", "Si", "Si", "Si", "Si", "Si", "Si", "Si", "Si", "Si", "Si", "Si", "Si", "Si", "Si", "Si", "Si", "Si", "Si", "Si", "Si", "Si", "Si", "Si", "Si", "Si", "Si", "Si", "Si", "Si", "Si", "Si", "Si", "Si", "Si", "Si", "Si", "Si", "Si", "Si", "Si", "Si", "Si", "Si", "Si", "Si", "Si", "Si", "Si", "Si", "Si", "Si", "Si", "Si", "Si", "Si", "Si", "Si", "Si", "Pd", "Si", "Si", "Si", "Si", "Si", "Si", "Pd", "Pd", "Pd", "Pd", "Pd", "Pd", "Pd", "Pd", "Pd", "Pd", "Pd", "Pd", "Ti", "Ti", "Ti", "Ti", "Ti", "Ti", "Pd", "Pd", "Pd", "Pd", "Pd", "Pd", "Pd", "Pd", "Pd", "Pd", "Pd", "Pd", "Ti", "Ti", "Ti", "Ti", "Ti", "Ti", "Pd", "Pd", "Pd", "Pd", "Pd", "Pd", "Ti", "Ti", "Ti", "Ti", "Ti", "Ti", "Pd", "Pd", "Pd", "Pd", "Pd", "Pd", "Pd", "Pd", "Pd", "Pd", "Pd", "Pd", "Ti", "Ti", "Ti", "Ti", "Ti", "Ti", "Pd", "Pd", "Pd", "Pd", "Pd", "Pd"], "cartesian_positions_angstrom": [[-6.944, -1.672, -14.5], [-0.529, 1.65, -14.489], [-6.838, 1.663, -14.463], [-0.643, 5.017, -14.464], [-3.771, 1.528, -14.357], [-3.704, 5.122, -14.367], [-8.488, 0.044, -13.34], [-8.592, 3.297, -13.341], [-2.125, 3.284, -13.304], [-5.333, 3.365, -13.294], [-5.395, -0.044, -12.918], [-2.107, 0.024, -12.943], [-0.325, 1.956, -11.702], [-7.168, -1.919, -11.7], [-7.129, 1.966, -11.611], [-3.847, 1.983, -11.595], [-0.422, 4.725, -11.631], [-3.592, 4.678, -11.622], [-9.062, 3.328, -10.625], [-8.109, 0.013, -10.632], [-4.232, -0.044, -10.537], [-5.457, 3.496, -10.556], [-2.003, 3.172, -10.498], [-1.888, 0.292, -10.048], [-9.558, 3.339, -8.292], [-7.732, 0.03, -8.297], [-3.874, 0.016, -8.219], [-5.742, 3.383, -8.239], [-1.926, 3.386, -8.186], [-1.902, 1.153, -7.49], [-5.803, 1.156, -7.482], [-7.677, -2.174, -7.468], [-9.606, 1.144, -7.45], [-3.847, 4.471, -7.424], [-7.693, -2.221, -5.104], [-3.846, 4.442, -5.104], [-5.77, 1.11, -5.104], [0.0, 4.442, -5.104], [-1.923, 1.11, -5.104], [-5.77, -1.11, -4.318], [-1.923, 5.552, -4.318], [-3.846, 2.221, -4.318], [-7.693, 2.221, -4.318], [0.0, 2.221, -4.318], [-5.77, -1.11, -1.963], [-1.923, 5.552, -1.963], [-3.846, 2.221, -1.963], [-7.693, 2.221, -1.963], [0.0, 2.221, -1.963], [-3.846, 0.0, -1.178], [0.0, 6.662, -1.178], [-1.923, 3.331, -1.178], [-5.77, 3.331, -1.178], [-7.693, 0.0, -1.178], [-3.846, 0.0, 1.178], [0.0, 6.662, 1.178], [-1.923, 3.331, 1.178], [-5.77, 3.331, 1.178], [-7.693, 0.0, 1.178], [-1.923, 1.11, 1.963], [-7.693, -2.221, 1.963], [0.0, 4.442, 1.963], [-3.846, 4.442, 1.963], [-5.77, 1.11, 1.963], [-1.923, 1.11, 4.318], [-7.693, -2.221, 4.318], [0.0, 4.442, 4.318], [-3.846, 4.442, 4.318], [-5.77, 1.11, 4.318], [0.0, 2.221, 5.104], [-5.77, -1.11, 5.104], [-7.693, 2.221, 5.104], [-1.923, 5.552, 5.104], [-3.846, 2.221, 5.104], [-3.862, 2.245, 7.442], [-0.02, 2.246, 7.452], [-5.851, -1.154, 7.448], [-7.594, 2.19, 7.453], [-1.938, 5.648, 7.51], [-1.952, 3.444, 8.245], [-7.751, -0.016, 8.259], [-5.703, 3.327, 8.309], [-9.413, 3.347, 8.316], [-4.122, 0.055, 8.411], [-1.982, 1.015, 9.002], [-8.054, -0.122, 10.598], [-2.067, 3.476, 10.618], [-5.029, 3.155, 10.609], [-8.63, 3.315, 10.613], [-5.266, 0.079, 10.634], [-1.734, -0.297, 10.952], [-6.702, -1.923, 11.409], [-0.41, 1.812, 11.428], [-6.854, 1.808, 11.444], [-3.384, 1.523, 11.45], [-0.151, 4.686, 11.496], [-3.73, 5.031, 11.495], [-5.211, 0.063, 13.123], [-8.505, 3.351, 13.144], [-8.196, -0.155, 13.155], [-5.054, 3.155, 13.148], [-2.033, 3.364, 13.174], [-1.877, -0.129, 13.254], [-6.726, -1.797, 14.526], [-6.776, 1.651, 14.544], [-3.522, 1.548, 14.581], [-0.357, 1.664, 14.577], [-3.571, 4.979, 14.573], [-0.307, 4.874, 14.605], [-5.234, -0.072, 15.876], [-8.246, -0.085, 15.886], [-2.028, 3.27, 15.908], [-5.085, 3.261, 15.882], [-8.424, 3.275, 15.888], [-1.85, -0.073, 15.948], [-6.747, 1.676, 17.471], [-0.321, 4.829, 17.474], [-3.555, 5.007, 17.477], [-6.748, -1.822, 17.478], [-0.322, 1.692, 17.477], [-3.564, 1.514, 17.474], [-5.21, -0.085, 18.718], [-8.28, -0.062, 18.728], [-2.003, 3.248, 18.72], [-5.088, 3.27, 18.718], [-8.414, 3.247, 18.716], [-1.878, -0.059, 18.721], [-6.693, 1.775, 20.267], [-0.394, 4.737, 20.27], [-3.483, 5.104, 20.269], [-6.808, -1.926, 20.271], [-0.282, 1.774, 20.269], [-3.604, 1.408, 20.268], [-5.208, -0.107, 21.814], [-8.297, -0.049, 21.821], [-1.995, 3.225, 21.818], [-5.084, 3.283, 21.813], [-8.408, 3.224, 21.813], [-1.887, -0.048, 21.813], [-6.7, 1.662, 23.05], [-0.388, 4.86, 23.055], [-3.5, 4.99, 23.052], [-6.79, -1.818, 23.053], [-0.292, 1.647, 23.054], [-3.593, 1.516, 23.049], [-5.213, -0.128, 24.644], [-8.287, -0.025, 24.618], [-2.005, 3.197, 24.626], [-5.075, 3.302, 24.649], [-8.408, 3.2, 24.652], [-1.892, -0.024, 24.652], [-6.73, 1.614, 26.017], [-0.362, 4.883, 25.996], [-3.512, 4.942, 26.018], [-6.784, -1.768, 26.013], [-0.314, 1.62, 25.999], [-3.562, 1.557, 26.026], [-5.145, -0.145, 27.38], [-8.35, -0.033, 27.343], [-1.944, 3.208, 27.354], [-5.16, 3.315, 27.388], [-8.444, 3.207, 27.41], [-1.837, -0.042, 27.406]]}}, {"contact_face": "(001)", "contact_strains_percent": [2.8, 1.7], "area_angstrom2": 89.7, "formula": "Pd51Si112Ti25", "electron_barrier_eV": 0.55, "hole_barrier_eV": 0.56, "interface_energy_J_per_m2": -0.14, "rough_electron_barriers_at_the_semiconductors_upper_and_lower_faces_from_the_field_in_its_middle_eV": [0.73, 0.38], "depth_of_the_deepest_atom_whose_bonding_differs_from_the_bulks_angstrom": 3.9, "k_mesh": [4, 2, 1], "largest_force_eV_per_angstrom": 0.059, "relaxation_settled": true, "thickest_mixed_layer_angstrom": 0.5, "contact_atoms": 76, "contact_atoms_over_3.6_angstrom_from_the_semiconductors": 40, "structure_from_the_learned_potential": {"lattice_angstrom": [[0.0, 6.662, 0.0], [-13.463, -3.331, 0.0], [-0.516, -2.385, 37.863]], "species": ["Pd", "Pd", "Pd", "Pd", "Pd", "Pd", "Pd", "Pd", "Ti", "Ti", "Ti", "Ti", "Ti", "Ti", "Ti", "Ti", "Pd", "Pd", "Pd", "Pd", "Pd", "Pd", "Pd", "Pd", "Si", "Si", "Si", "Si", "Si", "Si", "Si", "Pd", "Ti", "Si", "Si", "Si", "Si", "Si", "Si", "Si", "Si", "Si", "Si", "Si", "Si", "Si", "Si", "Si", "Si", "Si", "Si", "Si", "Si", "Si", "Si", "Si", "Si", "Si", "Si", "Si", "Si", "Si", "Si", "Si", "Si", "Si", "Si", "Si", "Si", "Si", "Si", "Si", "Si", "Si", "Si", "Si", "Si", "Si", "Si", "Si", "Si", "Si", "Si", "Si", "Si", "Si", "Si", "Si", "Si", "Si", "Si", "Si", "Si", "Si", "Si", "Si", "Si", "Si", "Si", "Si", "Si", "Si", "Si", "Si", "Si", "Si", "Si", "Si", "Si", "Si", "Si", "Si", "Si", "Si", "Si", "Si", "Si", "Si", "Si", "Si", "Si", "Si", "Si", "Si", "Si", "Si", "Si", "Si", "Si", "Si", "Si", "Pd", "Pd", "Si", "Si", "Si", "Si", "Si", "Si", "Si", "Pd", "Pd", "Pd", "Pd", "Pd", "Pd", "Pd", "Pd", "Ti", "Ti", "Ti", "Ti", "Ti", "Ti", "Ti", "Ti", "Pd", "Pd", "Pd", "Pd", "Pd", "Pd", "Pd", "Pd", "Pd", "Pd", "Pd", "Pd", "Pd", "Pd", "Pd", "Pd", "Ti", "Ti", "Ti", "Ti", "Ti", "Ti", "Ti", "Ti", "Pd", "Pd", "Pd", "Pd", "Pd", "Pd", "Pd", "Pd"], "cartesian_positions_angstrom": [[-12.648, -1.605, -14.492], [-2.61, 5.077, -14.488], [-2.692, 1.85, -14.502], [-12.613, 1.863, -14.486], [-9.297, -1.644, -14.422], [-9.453, 1.888, -14.397], [-6.078, 5.035, -14.39], [-5.889, 1.871, -14.391], [-0.899, 0.173, -13.4], [-11.059, 0.039, -13.372], [-0.95, 3.496, -13.392], [-4.248, 0.022, -13.358], [-7.672, 0.212, -13.33], [-4.277, 3.469, -13.037], [-7.669, 3.401, -13.041], [-11.042, 3.469, -13.016], [-13.098, -1.294, -11.721], [-9.194, -1.267, -11.685], [-2.593, 1.569, -11.7], [-2.201, 5.407, -11.668], [-6.061, -1.23, -11.647], [-9.664, 1.428, -11.639], [-5.626, 1.496, -11.64], [-12.766, 1.459, -11.664], [-0.341, 0.052, -10.659], [-7.645, 0.463, -10.629], [-1.393, 3.401, -10.647], [-4.08, -0.104, -10.615], [-11.212, -0.259, -10.589], [-8.842, 3.322, -10.532], [-6.401, 3.388, -10.514], [-11.243, 3.789, -10.333], [-3.924, 3.925, -10.057], [-0.025, 0.006, -8.309], [-7.699, 0.084, -8.28], [-1.848, 3.298, -8.284], [-3.87, 0.004, -8.273], [-9.586, 3.356, -8.252], [-11.493, 0.026, -8.258], [-5.824, 3.328, -8.192], [-11.552, -2.196, -7.498], [-3.823, 4.437, -7.479], [-13.432, 1.135, -7.477], [-1.929, 1.089, -7.468], [-7.705, 4.53, -7.448], [-5.78, 1.1, -7.436], [-9.605, 1.148, -7.44], [-7.693, 4.442, -5.104], [-3.846, 4.442, -5.104], [-5.77, 1.11, -5.104], [0.0, 4.442, -5.104], [-1.923, 1.11, -5.104], [-9.616, 1.11, -5.104], [-11.539, -2.221, -5.104], [-5.77, -1.11, -4.318], [-1.923, 5.552, -4.318], [-3.846, 2.221, -4.318], [-11.539, 2.221, -4.318], [0.0, 2.221, -4.318], [-7.693, 2.221, -4.318], [-9.616, -1.11, -4.318], [-5.77, -1.11, -1.963], [-1.923, 5.552, -1.963], [-3.846, 2.221, -1.963], [-11.539, 2.221, -1.963], [0.0, 2.221, -1.963], [-7.693, 2.221, -1.963], [-9.616, -1.11, -1.963], [-3.846, 0.0, -1.178], [0.0, 6.662, -1.178], [-1.923, 3.331, -1.178], [-9.616, 3.331, -1.178], [-11.539, 0.0, -1.178], [-5.77, 3.331, -1.178], [-7.693, 0.0, -1.178], [-3.846, 0.0, 1.178], [0.0, 6.662, 1.178], [-1.923, 3.331, 1.178], [-9.616, 3.331, 1.178], [-11.539, 0.0, 1.178], [-5.77, 3.331, 1.178], [-7.693, 0.0, 1.178], [-1.923, 1.11, 1.963], [-11.539, -2.221, 1.963], [0.0, 4.442, 1.963], [-7.693, 4.442, 1.963], [-9.616, 1.11, 1.963], [-3.846, 4.442, 1.963], [-5.77, 1.11, 1.963], [-1.923, 1.11, 4.318], [-11.539, -2.221, 4.318], [0.0, 4.442, 4.318], [-7.693, 4.442, 4.318], [-9.616, 1.11, 4.318], [-3.846, 4.442, 4.318], [-5.77, 1.11, 4.318], [0.0, 2.221, 5.104], [-9.616, -1.11, 5.104], [-11.539, 2.221, 5.104], [-5.77, -1.11, 5.104], [-7.693, 2.221, 5.104], [-1.923, 5.552, 5.104], [-3.846, 2.221, 5.104], [-11.545, 2.227, 7.44], [-0.025, 2.223, 7.457], [-9.604, -1.109, 7.457], [-1.926, 5.541, 7.47], [-7.701, 2.209, 7.469], [-3.847, 2.216, 7.472], [-5.782, -1.114, 7.472], [-11.546, -0.001, 8.18], [-9.629, 3.332, 8.232], [-13.461, 3.333, 8.233], [-3.85, -0.011, 8.252], [-5.779, 3.321, 8.251], [-1.936, 3.33, 8.309], [-7.694, -0.001, 8.31], [-11.551, 0.013, 10.506], [-9.655, 3.36, 10.581], [-13.445, -3.303, 10.582], [-5.804, 3.311, 10.605], [-3.833, -0.02, 10.607], [-1.948, 3.326, 10.713], [-7.691, -0.007, 10.713], [-11.55, -2.156, 11.379], [-9.665, 1.144, 11.375], [-13.438, 1.144, 11.382], [-1.903, 1.07, 11.419], [-7.734, 4.4, 11.419], [-3.919, 4.439, 11.45], [-5.723, 1.108, 11.451], [-1.708, 4.732, 13.614], [-7.913, 1.398, 13.607], [-10.324, 0.994, 13.66], [-12.766, 0.986, 13.664], [-1.659, 0.7, 13.743], [-7.966, 4.033, 13.744], [-11.544, -1.884, 13.74], [-4.3, 4.381, 13.796], [-5.324, 1.05, 13.796], [-0.093, 2.404, 14.779], [-9.531, -0.925, 14.771], [-3.227, 2.445, 14.82], [-6.398, -0.884, 14.827], [-10.001, 3.047, 14.844], [-13.077, 3.047, 14.838], [-3.547, -0.316, 14.911], [-6.079, 3.017, 14.911], [-11.538, 1.014, 16.152], [-1.46, 4.435, 16.222], [-8.162, 1.1, 16.209], [-11.537, -2.168, 16.468], [-8.136, 4.337, 16.513], [-1.485, 0.991, 16.509], [-4.778, 4.447, 16.568], [-4.852, 1.126, 16.561], [-13.314, -0.502, 17.543], [-9.765, -0.498, 17.537], [-9.915, 2.64, 17.573], [-13.136, 2.638, 17.562], [-3.038, 2.791, 17.652], [-6.58, -0.532, 17.658], [-3.11, -0.623, 17.674], [-6.563, 2.691, 17.67], [-1.358, 1.038, 19.152], [-4.773, 1.093, 19.189], [-8.219, 1.108, 19.218], [-11.53, 0.964, 19.119], [-1.408, 4.475, 19.173], [-4.871, 4.382, 19.19], [-8.258, 4.395, 19.183], [-11.534, -2.201, 19.11], [-3.105, 2.739, 20.498], [-6.546, 2.722, 20.553], [-9.86, 2.714, 20.505], [-13.176, 2.717, 20.464], [-3.141, -0.585, 20.531], [-6.496, -0.579, 20.526], [-9.861, -0.583, 20.51], [-13.216, -0.574, 20.495], [-1.362, 1.051, 21.847], [-4.857, 1.16, 21.867], [-8.178, 0.962, 21.905], [-11.511, 1.118, 21.801], [-1.486, 4.411, 21.847], [-4.88, 4.352, 21.881], [-8.189, 4.458, 21.904], [-11.48, -2.28, 21.834]]}, "structure_relaxed_in_r2scan": {"lattice_angstrom": [[0.0, 6.662, 0.0], [-13.463, -3.331, 0.0], [-0.49, -2.336, 37.841]], "species": ["Pd", "Pd", "Pd", "Pd", "Pd", "Pd", "Pd", "Pd", "Ti", "Ti", "Ti", "Ti", "Ti", "Ti", "Ti", "Ti", "Pd", "Pd", "Pd", "Pd", "Pd", "Pd", "Pd", "Pd", "Si", "Si", "Si", "Si", "Si", "Si", "Si", "Pd", "Ti", "Si", "Si", "Si", "Si", "Si", "Si", "Si", "Si", "Si", "Si", "Si", "Si", "Si", "Si", "Si", "Si", "Si", "Si", "Si", "Si", "Si", "Si", "Si", "Si", "Si", "Si", "Si", "Si", "Si", "Si", "Si", "Si", "Si", "Si", "Si", "Si", "Si", "Si", "Si", "Si", "Si", "Si", "Si", "Si", "Si", "Si", "Si", "Si", "Si", "Si", "Si", "Si", "Si", "Si", "Si", "Si", "Si", "Si", "Si", "Si", "Si", "Si", "Si", "Si", "Si", "Si", "Si", "Si", "Si", "Si", "Si", "Si", "Si", "Si", "Si", "Si", "Si", "Si", "Si", "Si", "Si", "Si", "Si", "Si", "Si", "Si", "Si", "Si", "Si", "Si", "Si", "Si", "Si", "Si", "Si", "Si", "Si", "Si", "Pd", "Pd", "Si", "Si", "Si", "Si", "Si", "Si", "Si", "Pd", "Pd", "Pd", "Pd", "Pd", "Pd", "Pd", "Pd", "Ti", "Ti", "Ti", "Ti", "Ti", "Ti", "Ti", "Ti", "Pd", "Pd", "Pd", "Pd", "Pd", "Pd", "Pd", "Pd", "Pd", "Pd", "Pd", "Pd", "Pd", "Pd", "Pd", "Pd", "Ti", "Ti", "Ti", "Ti", "Ti", "Ti", "Ti", "Ti", "Pd", "Pd", "Pd", "Pd", "Pd", "Pd", "Pd", "Pd"], "cartesian_positions_angstrom": [[-12.71, -1.614, -14.491], [-2.611, 5.062, -14.47], [-2.682, 1.753, -14.498], [-12.668, 1.769, -14.478], [-9.343, -1.67, -14.408], [-9.446, 1.804, -14.408], [-6.078, 5.02, -14.375], [-5.939, 1.768, -14.39], [-0.888, 0.114, -13.363], [-11.098, -0.002, -13.339], [-1.02, 3.435, -13.359], [-4.253, -0.022, -13.318], [-7.69, 0.143, -13.308], [-4.32, 3.42, -13.105], [-7.706, 3.36, -13.074], [-11.075, 3.417, -13.027], [-13.093, -1.344, -11.699], [-9.215, -1.292, -11.649], [-2.652, 1.595, -11.712], [-2.204, 5.388, -11.593], [-6.077, -1.246, -11.567], [-9.653, 1.415, -11.67], [-5.59, 1.505, -11.615], [-12.806, 1.41, -11.677], [-0.309, -0.007, -10.642], [-7.649, 0.481, -10.635], [-1.332, 3.368, -10.627], [-4.083, -0.135, -10.587], [-11.216, -0.247, -10.596], [-8.837, 3.283, -10.528], [-6.463, 3.356, -10.474], [-11.222, 3.745, -10.333], [-3.926, 3.731, -10.172], [-0.034, 0.046, -8.306], [-7.687, 0.114, -8.294], [-1.817, 3.338, -8.292], [-3.871, 0.034, -8.27], [-9.586, 3.391, -8.251], [-11.484, 0.059, -8.277], [-5.835, 3.368, -8.196], [-11.549, -2.163, -7.498], [-3.807, 4.468, -7.494], [-13.407, 1.17, -7.473], [-1.938, 1.128, -7.465], [-7.713, 4.559, -7.437], [-5.775, 1.134, -7.436], [-9.595, 1.172, -7.446], [-7.693, 4.442, -5.104], [-3.846, 4.442, -5.104], [-5.77, 1.11, -5.104], [0.0, 4.442, -5.104], [-1.923, 1.11, -5.104], [-9.616, 1.11, -5.104], [-11.539, -2.221, -5.104], [-5.77, -1.11, -4.318], [-1.923, 5.552, -4.318], [-3.846, 2.221, -4.318], [-11.539, 2.221, -4.318], [0.0, 2.221, -4.318], [-7.693, 2.221, -4.318], [-9.616, -1.11, -4.318], [-5.77, -1.11, -1.963], [-1.923, 5.552, -1.963], [-3.846, 2.221, -1.963], [-11.539, 2.221, -1.963], [0.0, 2.221, -1.963], [-7.693, 2.221, -1.963], [-9.616, -1.11, -1.963], [-3.846, 0.0, -1.178], [0.0, 6.662, -1.178], [-1.923, 3.331, -1.178], [-9.616, 3.331, -1.178], [-11.539, 0.0, -1.178], [-5.77, 3.331, -1.178], [-7.693, 0.0, -1.178], [-3.846, 0.0, 1.178], [0.0, 6.662, 1.178], [-1.923, 3.331, 1.178], [-9.616, 3.331, 1.178], [-11.539, 0.0, 1.178], [-5.77, 3.331, 1.178], [-7.693, 0.0, 1.178], [-1.923, 1.11, 1.963], [-11.539, -2.221, 1.963], [0.0, 4.442, 1.963], [-7.693, 4.442, 1.963], [-9.616, 1.11, 1.963], [-3.846, 4.442, 1.963], [-5.77, 1.11, 1.963], [-1.923, 1.11, 4.318], [-11.539, -2.221, 4.318], [0.0, 4.442, 4.318], [-7.693, 4.442, 4.318], [-9.616, 1.11, 4.318], [-3.846, 4.442, 4.318], [-5.77, 1.11, 4.318], [0.0, 2.221, 5.104], [-9.616, -1.11, 5.104], [-11.539, 2.221, 5.104], [-5.77, -1.11, 5.104], [-7.693, 2.221, 5.104], [-1.923, 5.552, 5.104], [-3.846, 2.221, 5.104], [-11.542, 2.23, 7.438], [-0.033, 2.226, 7.451], [-9.589, -1.106, 7.451], [-1.921, 5.546, 7.47], [-7.699, 2.214, 7.47], [-3.846, 2.226, 7.476], [-5.775, -1.105, 7.476], [-11.543, -0.014, 8.138], [-9.627, 3.336, 8.227], [-13.457, 3.338, 8.227], [-3.839, -0.006, 8.251], [-5.781, 3.326, 8.251], [-1.936, 3.338, 8.315], [-7.686, 0.006, 8.314], [-11.544, -0.001, 10.451], [-9.65, 3.361, 10.576], [-13.434, -3.3, 10.576], [-5.8, 3.312, 10.608], [-3.822, -0.019, 10.608], [-1.934, 3.332, 10.723], [-7.688, 0.0, 10.722], [-11.541, -2.155, 11.383], [-9.688, 1.135, 11.332], [-13.398, 1.137, 11.336], [-1.89, 1.072, 11.424], [-7.732, 4.402, 11.426], [-3.918, 4.439, 11.453], [-5.705, 1.108, 11.452], [-1.675, 4.719, 13.704], [-7.942, 1.388, 13.712], [-10.333, 0.987, 13.603], [-12.745, 0.992, 13.606], [-1.66, 0.697, 13.734], [-7.961, 4.034, 13.737], [-11.54, -1.906, 13.744], [-4.268, 4.376, 13.797], [-5.353, 1.046, 13.795], [-0.084, 2.423, 14.768], [-9.541, -0.91, 14.775], [-3.225, 2.443, 14.812], [-6.404, -0.881, 14.824], [-10.014, 3.045, 14.789], [-13.064, 3.05, 14.786], [-3.551, -0.304, 14.89], [-6.069, 3.032, 14.886], [-11.538, 0.99, 16.112], [-1.476, 4.418, 16.238], [-8.147, 1.082, 16.24], [-11.535, -2.193, 16.464], [-8.124, 4.329, 16.467], [-1.499, 0.994, 16.458], [-4.738, 4.445, 16.533], [-4.895, 1.116, 16.531], [-13.277, -0.536, 17.531], [-9.792, -0.537, 17.539], [-9.895, 2.646, 17.538], [-13.17, 2.653, 17.529], [-3.074, 2.736, 17.64], [-6.553, -0.592, 17.652], [-3.121, -0.582, 17.666], [-6.529, 2.737, 17.67], [-1.365, 1.046, 19.134], [-4.815, 1.076, 19.187], [-8.194, 1.093, 19.192], [-11.533, 1.004, 19.103], [-1.43, 4.437, 19.144], [-4.825, 4.396, 19.181], [-8.251, 4.38, 19.168], [-11.533, -2.243, 19.099], [-3.113, 2.729, 20.488], [-6.537, 2.726, 20.552], [-9.863, 2.71, 20.501], [-13.192, 2.716, 20.453], [-3.13, -0.59, 20.52], [-6.504, -0.595, 20.53], [-9.861, -0.585, 20.497], [-13.205, -0.588, 20.475], [-1.408, 1.062, 21.834], [-4.843, 1.122, 21.883], [-8.17, 1.004, 21.902], [-11.531, 1.097, 21.81], [-1.451, 4.396, 21.831], [-4.858, 4.346, 21.874], [-8.199, 4.429, 21.889], [-11.494, -2.28, 21.823]]}}, {"contact_face": "(001)", "contact_strains_percent": [5.5, -3.0], "area_angstrom2": 76.9, "formula": "Pd66Si84Ti28", "electron_barrier_eV": 0.57, "hole_barrier_eV": 0.55, "interface_energy_J_per_m2": -0.18, "rough_electron_barriers_at_the_semiconductors_upper_and_lower_faces_from_the_field_in_its_middle_eV": [0.67, 0.48], "depth_of_the_deepest_atom_whose_bonding_differs_from_the_bulks_angstrom": 3.9, "k_mesh": [4, 4, 1], "largest_force_eV_per_angstrom": 0.112, "relaxation_settled": true, "thickest_mixed_layer_angstrom": 2.1, "contact_atoms": 94, "contact_atoms_over_3.6_angstrom_from_the_semiconductors": 61, "structure_from_the_learned_potential": {"lattice_angstrom": [[-7.693, 0.0, 0.0], [1.923, -9.993, 0.0], [2.39, 3.445, 40.157]], "species": ["Ti", "Ti", "Ti", "Ti", "Ti", "Ti", "Ti", "Pd", "Pd", "Pd", "Pd", "Pd", "Pd", "Pd", "Si", "Pd", "Pd", "Pd", "Pd", "Pd", "Pd", "Si", "Si", "Si", "Si", "Si", "Pd", "Pd", "Si", "Si", "Si", "Si", "Si", "Si", "Si", "Si", "Si", "Si", "Si", "Si", "Si", "Si", "Si", "Si", "Si", "Si", "Si", "Si", "Si", "Si", "Si", "Si", "Si", "Si", "Si", "Si", "Si", "Si", "Si", "Si", "Si", "Si", "Si", "Si", "Si", "Si", "Si", "Si", "Si", "Si", "Si", "Si", "Si", "Si", "Si", "Si", "Si", "Si", "Si", "Si", "Si", "Si", "Si", "Si", "Si", "Si", "Si", "Si", "Si", "Si", "Si", "Si", "Si", "Si", "Si", "Si", "Si", "Si", "Si", "Si", "Pd", "Pd", "Pd", "Si", "Si", "Si", "Si", "Pd", "Si", "Pd", "Pd", "Pd", "Pd", "Pd", "Si", "Pd", "Pd", "Pd", "Pd", "Pd", "Pd", "Pd", "Ti", "Ti", "Ti", "Ti", "Ti", "Ti", "Ti", "Pd", "Pd", "Pd", "Pd", "Pd", "Pd", "Pd", "Pd", "Pd", "Pd", "Pd", "Pd", "Pd", "Pd", "Ti", "Ti", "Ti", "Ti", "Ti", "Ti", "Ti", "Pd", "Pd", "Pd", "Pd", "Pd", "Pd", "Pd", "Ti", "Ti", "Ti", "Ti", "Ti", "Ti", "Ti", "Pd", "Pd", "Pd", "Pd", "Pd", "Pd", "Pd", "Pd", "Pd", "Pd", "Pd", "Pd", "Pd", "Pd"], "cartesian_positions_angstrom": [[-2.481, -0.178, -14.562], [0.809, -5.853, -14.384], [-0.877, -3.004, -14.288], [-5.493, -1.625, -14.259], [-3.86, -4.47, -14.245], [-5.25, -8.695, -14.25], [-2.167, -7.293, -14.246], [-2.664, -9.511, -12.939], [-4.819, -6.499, -12.883], [-3.252, -2.219, -12.878], [-0.284, -0.864, -12.895], [-1.342, -5.134, -12.913], [-6.181, -3.83, -12.869], [0.175, -7.991, -12.836], [-2.406, -0.151, -11.931], [-2.425, -7.226, -11.294], [-3.709, -4.408, -11.295], [-5.765, -1.523, -11.267], [-4.916, -8.774, -11.247], [-0.624, -3.045, -10.948], [0.678, -6.011, -10.826], [-2.635, -9.548, -10.502], [-5.934, -3.821, -10.468], [-4.616, -6.483, -10.436], [-0.341, -0.706, -10.422], [-1.559, -5.157, -10.459], [-2.978, -1.616, -10.09], [-0.183, -8.715, -10.059], [-1.83, -3.343, -8.508], [0.026, -6.593, -8.469], [-3.837, 0.022, -8.233], [-3.918, -6.656, -8.194], [-5.755, -3.367, -8.183], [-0.028, -0.048, -8.178], [-1.924, -5.553, -7.537], [-3.793, -2.265, -7.545], [0.007, -8.81, -7.47], [-3.87, -8.893, -7.459], [0.005, -2.28, -7.431], [-5.821, -5.569, -7.4], [0.0, -2.221, -5.104], [0.0, -8.883, -5.104], [-3.846, -2.221, -5.104], [-3.846, -8.883, -5.104], [-5.77, -5.552, -5.104], [-1.923, -5.552, -5.104], [-5.77, -1.11, -4.318], [-5.77, -7.773, -4.318], [-1.923, -1.11, -4.318], [-1.923, -7.773, -4.318], [-3.846, -4.442, -4.318], [0.0, -4.442, -4.318], [-5.77, -1.11, -1.963], [-5.77, -7.773, -1.963], [-1.923, -1.11, -1.963], [-1.923, -7.773, -1.963], [-3.846, -4.442, -1.963], [0.0, -4.442, -1.963], [-3.846, 0.0, -1.178], [-3.846, -6.662, -1.178], [0.0, 0.0, -1.178], [0.0, -6.662, -1.178], [-1.923, -3.331, -1.178], [-5.77, -3.331, -1.178], [-3.846, 0.0, 1.178], [-3.846, -6.662, 1.178], [0.0, 0.0, 1.178], [0.0, -6.662, 1.178], [-1.923, -3.331, 1.178], [-5.77, -3.331, 1.178], [0.0, -8.883, 1.963], [-1.923, -5.552, 1.963], [-3.846, -8.883, 1.963], [-5.77, -5.552, 1.963], [0.0, -2.221, 1.963], [-3.846, -2.221, 1.963], [0.0, -8.883, 4.318], [-1.923, -5.552, 4.318], [-3.846, -8.883, 4.318], [-5.77, -5.552, 4.318], [0.0, -2.221, 4.318], [-3.846, -2.221, 4.318], [-5.77, -7.773, 5.104], [0.0, -4.442, 5.104], [-1.923, -7.773, 5.104], [-3.846, -4.442, 5.104], [-5.77, -1.11, 5.104], [-1.923, -1.11, 5.104], [-1.944, -1.123, 7.427], [-5.759, -1.088, 7.438], [-1.895, -7.753, 7.474], [0.079, -4.39, 7.47], [-3.758, -4.378, 7.512], [-5.769, -7.77, 7.497], [-7.728, -0.034, 8.196], [-1.921, -9.989, 8.233], [-3.836, -6.682, 8.272], [0.013, -6.62, 8.268], [-1.811, -3.294, 8.31], [-5.744, -3.249, 8.364], [-4.515, -4.801, 9.835], [1.156, -8.626, 10.126], [-0.742, -3.21, 10.492], [-7.597, -0.937, 10.464], [-4.083, -0.416, 10.552], [-0.181, -6.392, 10.62], [-3.726, -7.199, 10.635], [-5.588, -2.418, 10.708], [-3.14, -3.062, 11.034], [-2.265, -5.41, 11.26], [-1.461, -8.216, 11.439], [-4.17, -9.42, 11.452], [-1.998, -0.923, 11.575], [-5.782, -6.47, 11.69], [-6.772, -4.18, 12.07], [-4.464, -4.304, 12.822], [-7.178, -1.67, 12.949], [1.064, -8.808, 13.013], [-1.915, -3.23, 13.205], [-3.485, -7.224, 13.139], [-0.45, -5.987, 13.158], [-4.151, -0.332, 13.14], [-1.236, -8.169, 14.428], [-4.377, -9.487, 14.397], [-5.811, -6.654, 14.415], [-1.644, -0.945, 14.44], [-4.656, -2.38, 14.483], [-2.696, -5.279, 14.644], [0.204, -3.84, 14.685], [-5.057, -4.605, 15.744], [-2.48, -2.976, 15.885], [-7.03, -1.565, 15.707], [-3.499, -7.485, 15.828], [-0.352, -6.071, 15.854], [-3.926, -0.234, 15.836], [1.046, -8.779, 15.74], [-2.652, -5.301, 17.367], [0.074, -3.765, 17.382], [-4.872, -2.344, 17.345], [-1.2, -8.135, 17.406], [-5.779, -6.748, 17.373], [-1.526, -0.907, 17.398], [-4.397, -9.543, 17.411], [-5.161, -4.563, 18.5], [-2.23, -3.092, 18.596], [-7.017, -1.652, 18.768], [-3.493, -7.395, 18.576], [-0.442, -5.987, 18.664], [-3.964, -0.291, 18.543], [1.061, -8.797, 18.666], [-3.092, -5.189, 20.159], [0.552, -3.965, 20.173], [-4.448, -2.504, 20.166], [-1.368, -8.224, 20.176], [-5.629, -6.7, 20.165], [-1.94, -0.884, 20.157], [-4.185, -9.41, 20.187], [-5.159, -4.566, 21.767], [-2.041, -3.144, 21.668], [-6.873, -1.695, 21.78], [-3.479, -7.372, 21.798], [-0.543, -6.007, 21.685], [-3.961, -0.274, 21.774], [1.12, -8.891, 21.653], [-2.905, -5.188, 22.972], [0.251, -3.915, 22.942], [-4.338, -2.462, 22.993], [-1.059, -8.175, 22.956], [-5.929, -6.739, 22.955], [-1.659, -0.975, 22.953], [-4.336, -9.48, 22.975], [-5.197, -4.542, 24.55], [-1.952, -3.171, 24.571], [-6.885, -1.701, 24.493], [-3.37, -7.424, 24.531], [-0.667, -5.964, 24.532], [-3.966, -0.209, 24.547], [1.132, -8.948, 24.558]]}, "structure_relaxed_in_r2scan": {"lattice_angstrom": [[-7.693, 0.0, 0.0], [1.923, -9.993, 0.0], [2.313, 3.387, 40.096]], "species": ["Ti", "Ti", "Ti", "Ti", "Ti", "Ti", "Ti", "Pd", "Pd", "Pd", "Pd", "Pd", "Pd", "Pd", "Si", "Pd", "Pd", "Pd", "Pd", "Pd", "Pd", "Si", "Si", "Si", "Si", "Si", "Pd", "Pd", "Si", "Si", "Si", "Si", "Si", "Si", "Si", "Si", "Si", "Si", "Si", "Si", "Si", "Si", "Si", "Si", "Si", "Si", "Si", "Si", "Si", "Si", "Si", "Si", "Si", "Si", "Si", "Si", "Si", "Si", "Si", "Si", "Si", "Si", "Si", "Si", "Si", "Si", "Si", "Si", "Si", "Si", "Si", "Si", "Si", "Si", "Si", "Si", "Si", "Si", "Si", "Si", "Si", "Si", "Si", "Si", "Si", "Si", "Si", "Si", "Si", "Si", "Si", "Si", "Si", "Si", "Si", "Si", "Si", "Si", "Si", "Si", "Pd", "Pd", "Pd", "Si", "Si", "Si", "Si", "Pd", "Si", "Pd", "Pd", "Pd", "Pd", "Pd", "Si", "Pd", "Pd", "Pd", "Pd", "Pd", "Pd", "Pd", "Ti", "Ti", "Ti", "Ti", "Ti", "Ti", "Ti", "Pd", "Pd", "Pd", "Pd", "Pd", "Pd", "Pd", "Pd", "Pd", "Pd", "Pd", "Pd", "Pd", "Pd", "Ti", "Ti", "Ti", "Ti", "Ti", "Ti", "Ti", "Pd", "Pd", "Pd", "Pd", "Pd", "Pd", "Pd", "Ti", "Ti", "Ti", "Ti", "Ti", "Ti", "Ti", "Pd", "Pd", "Pd", "Pd", "Pd", "Pd", "Pd", "Pd", "Pd", "Pd", "Pd", "Pd", "Pd", "Pd"], "cartesian_positions_angstrom": [[-2.393, -0.126, -14.532], [0.894, -5.783, -14.384], [-0.778, -2.935, -14.271], [-5.44, -1.523, -14.298], [-3.754, -4.417, -14.249], [-5.156, -8.629, -14.26], [-2.083, -7.219, -14.249], [-2.58, -9.412, -12.919], [-4.76, -6.459, -12.881], [-3.389, -2.147, -12.872], [-0.118, -0.765, -12.917], [-1.234, -5.077, -12.891], [-6.043, -3.732, -12.868], [0.25, -7.971, -12.834], [-2.293, -0.2, -11.953], [-2.351, -7.103, -11.216], [-3.562, -4.375, -11.315], [-5.674, -1.431, -11.193], [-4.764, -8.699, -11.232], [-0.448, -2.945, -11.027], [0.712, -5.964, -10.82], [-2.446, -9.48, -10.531], [-5.804, -3.789, -10.49], [-4.586, -6.389, -10.455], [-0.252, -0.596, -10.462], [-1.433, -4.998, -10.441], [-2.889, -1.69, -10.106], [-0.047, -8.675, -10.106], [-1.858, -3.386, -8.477], [0.025, -6.591, -8.469], [-3.869, 0.017, -8.242], [-3.912, -6.666, -8.2], [-5.752, -3.353, -8.186], [-0.032, -0.071, -8.169], [-1.92, -5.572, -7.5], [-3.804, -2.254, -7.543], [-0.011, -8.829, -7.489], [-3.892, -8.896, -7.451], [-0.014, -2.304, -7.44], [-5.818, -5.56, -7.404], [0.0, -2.221, -5.104], [0.0, -8.883, -5.104], [-3.846, -2.221, -5.104], [-3.846, -8.883, -5.104], [-5.77, -5.552, -5.104], [-1.923, -5.552, -5.104], [-5.77, -1.11, -4.318], [-5.77, -7.773, -4.318], [-1.923, -1.11, -4.318], [-1.923, -7.773, -4.318], [-3.846, -4.442, -4.318], [0.0, -4.442, -4.318], [-5.77, -1.11, -1.963], [-5.77, -7.773, -1.963], [-1.923, -1.11, -1.963], [-1.923, -7.773, -1.963], [-3.846, -4.442, -1.963], [0.0, -4.442, -1.963], [-3.846, 0.0, -1.178], [-3.846, -6.662, -1.178], [0.0, 0.0, -1.178], [0.0, -6.662, -1.178], [-1.923, -3.331, -1.178], [-5.77, -3.331, -1.178], [-3.846, 0.0, 1.178], [-3.846, -6.662, 1.178], [0.0, 0.0, 1.178], [0.0, -6.662, 1.178], [-1.923, -3.331, 1.178], [-5.77, -3.331, 1.178], [0.0, -8.883, 1.963], [-1.923, -5.552, 1.963], [-3.846, -8.883, 1.963], [-5.77, -5.552, 1.963], [0.0, -2.221, 1.963], [-3.846, -2.221, 1.963], [0.0, -8.883, 4.318], [-1.923, -5.552, 4.318], [-3.846, -8.883, 4.318], [-5.77, -5.552, 4.318], [0.0, -2.221, 4.318], [-3.846, -2.221, 4.318], [-5.77, -7.773, 5.104], [0.0, -4.442, 5.104], [-1.923, -7.773, 5.104], [-3.846, -4.442, 5.104], [-5.77, -1.11, 5.104], [-1.923, -1.11, 5.104], [-1.936, -1.14, 7.43], [-5.742, -1.057, 7.436], [-1.887, -7.748, 7.48], [0.1, -4.382, 7.458], [-3.752, -4.374, 7.497], [-5.761, -7.754, 7.518], [-7.727, -0.025, 8.2], [-1.894, -9.969, 8.24], [-3.817, -6.67, 8.282], [0.009, -6.598, 8.274], [-1.802, -3.311, 8.29], [-5.706, -3.234, 8.293], [-4.565, -4.783, 9.825], [1.109, -8.641, 10.109], [-0.896, -3.245, 10.537], [-7.667, -0.961, 10.462], [-4.105, -0.417, 10.55], [-0.248, -6.198, 10.621], [-3.734, -7.231, 10.638], [-5.681, -2.407, 10.672], [-3.271, -3.022, 11.105], [-2.398, -5.416, 11.352], [-1.46, -8.166, 11.378], [-4.189, -9.466, 11.399], [-2.03, -0.897, 11.573], [-5.799, -6.495, 11.657], [-6.849, -4.22, 11.95], [-4.614, -4.219, 12.857], [-7.234, -1.649, 12.936], [1.053, -8.795, 13.005], [-1.983, -3.23, 13.196], [-3.558, -7.305, 13.11], [-0.459, -6.04, 13.12], [-4.116, -0.238, 13.143], [-1.267, -8.15, 14.455], [-4.397, -9.528, 14.403], [-5.828, -6.676, 14.409], [-1.662, -0.924, 14.418], [-4.617, -2.333, 14.545], [-2.712, -5.301, 14.555], [0.255, -3.844, 14.573], [-5.022, -4.619, 15.715], [-2.415, -3.02, 15.869], [-7.056, -1.613, 15.701], [-3.588, -7.45, 15.806], [-0.41, -6.015, 15.803], [-3.894, -0.215, 15.842], [1.043, -8.776, 15.747], [-2.695, -5.311, 17.352], [0.174, -3.805, 17.346], [-4.802, -2.355, 17.32], [-1.241, -8.087, 17.392], [-5.874, -6.687, 17.364], [-1.548, -0.915, 17.384], [-4.356, -9.564, 17.381], [-5.126, -4.566, 18.506], [-2.201, -3.107, 18.556], [-6.993, -1.657, 18.66], [-3.565, -7.412, 18.561], [-0.482, -5.955, 18.618], [-3.928, -0.268, 18.552], [1.067, -8.795, 18.598], [-3.026, -5.261, 20.12], [0.517, -3.906, 20.138], [-4.453, -2.47, 20.126], [-1.313, -8.135, 20.148], [-5.796, -6.654, 20.127], [-1.856, -0.908, 20.122], [-4.147, -9.493, 20.149], [-5.141, -4.563, 21.715], [-2.058, -3.144, 21.652], [-6.86, -1.689, 21.723], [-3.502, -7.395, 21.723], [-0.538, -5.968, 21.669], [-3.908, -0.257, 21.722], [1.13, -8.873, 21.646], [-2.894, -5.213, 22.899], [0.274, -3.872, 22.897], [-4.382, -2.436, 22.944], [-1.069, -8.145, 22.907], [-5.936, -6.724, 22.901], [-1.608, -0.981, 22.898], [-4.304, -9.517, 22.906], [-5.175, -4.554, 24.501], [-1.977, -3.17, 24.512], [-6.871, -1.686, 24.469], [-3.428, -7.416, 24.453], [-0.63, -5.934, 24.481], [-3.942, -0.202, 24.494], [1.163, -8.934, 24.512]]}}], "notes_on_the_results": {"notes": ["in 2 of its 3 cells the two crystals have mixed, so the interface isn't abrupt: the barrier there is that of the mixed layer found, and not of the contact's own crystal and face, and the interface energy includes the heat of that reaction, as far as this thin cell and short search let it go", "the search could add or remove atoms at the chemical potentials given, as if from a reservoir, and the interface energy includes what that gained; had the two crystals been their only source, with pure elements left over, the same cells would give 0.59 J/m², or less if those elements reacted in turn"]}, "run_times": ["structure search with the learned potential PET-MAD, 3 runs (163 to 188 atoms): 994 to 1,240 s each on 16 vCPUs (AMD EPYC).", "r²SCAN relaxation in our DFT code, 3 runs (163 to 188 atoms): 357 to 536 s each on 16 vCPUs (AMD EPYC).", "r²SCAN single point in our DFT code (163 atoms): 1,029 s on 16 vCPUs (AMD EPYC).", "r²SCAN single point in our DFT code, 2 runs (178 to 188 atoms): 212 to 350 s each on 16 vCPUs (AMD EPYC)."]}